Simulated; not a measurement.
{"formula": "RuS2", "space_group": "Pa-3", "property": "relaxed structure and ground state", "method": {"name": "PBEsol", "program": "VASP 6.6.1", "in_general": "The crystal is relaxed with density functional theory in VASP, a plane-wave PAW code, using PBEsol, a GGA functional, with spin. DFT starts from a learned potential's guess (PET-MAD or PET-OMat) where that lies near the starting structure, and from the starting structure too where the guess goes far. A few collinear magnetic orders are tried wherever a moment survives, and the relaxation keeps the starting symmetry unless such an order lowers it. All this is at 0 K, for perfectly ordered crystals, without zero-point energy, spin–orbit coupling, a Hubbard U or long-range dispersion forces. VASP gives the energies, forces and stresses, and our own optimiser moves the atoms and the cell, with the stress corrected for the finite cutoff."}, "values": {"volume_Å3_per_atom": 14.5, "density_g_per_cm3": 6.31, "formation_energy_eV_per_atom": -0.697, "band_gap_eV": 0.48, "least_direct_gap_eV": 0.75, "magnetic_order": "none"}, "structure": {"cell": {"a": 5.582}, "sites": [["Ru", "4a", 0, 0, 0], ["S", "8c", 0.3863, 0.3863, 0.3863]], "relaxed_in": "PBEsol", "starting_structure": "a measured one from the Crystallography Open Database", "before_relaxation": {"space_group": "Pa-3", "cell": {"a": 5.611}, "sites": [["Ru", "4a", 0, 0, 0], ["S", "8c", 0.3883, 0.3883, 0.3883]]}}, "measured": ["Measured at an unlisted temperature: a = 5.611 Å (Lutz et al., Acta Crystallographica C, 1990; COD 9016356). The relaxed volume is 1.5% smaller. In the measured cell, the relaxed fractional coordinates put every atom within 0.02 Å of its measured place."], "notes_on_the_results": {"notes": ["Relaxed RuS₂: space group Pa-3, 12 atoms in the primitive cell, 14.50 Å³ per atom, 6.31 g/cm³", "Neighbours: Ru has 6 S at 2.34 Å [RuS₆ octahedron, angles 86 to 94°]. S has 1 S at 2.20 Å and 3 Ru at 2.34 Å. The shortest Ru–Ru distance is 3.95 Å.", "Formation energy: −0.697 eV per atom, from hcp Ru (space group P6_3/mmc) and orthorhombic S₈ (space group Fddd).", "Magnetism: no moments survive from a start with parallel spins.", "Band gap (PBEsol): 0.48 eV, indirect, from a point near k = (0.45, 0, 0) to Γ. The least direct gap is 0.75 eV, at Γ. Here k is in the reciprocal axes of the conventional cell."]}, "run_times": {"this_calculation": ["VASP, PBEsol single point, 3 runs (12 atoms): from 18 s (108 k-points) to 27 s (32 k-points, spin-polarised, light settings) on 16 vCPUs, summing to 71 s.", "The learned potential PET-OMat, finite-difference Hessian to precondition DFT's relaxation (12 atoms): 9 s on 4 vCPUs (AMD EPYC).", "VASP, PBEsol relaxation (12 atoms, 54 k-points, 4 steps): 58 s on 16 vCPUs (Intel Xeon).", "VASP, PBEsol single point with band energies (12 atoms, 108 k-points, bands at 79 k-points): 80 s on 16 vCPUs (AMD EPYC).", "Together these used 56 vCPU-minutes."]}}